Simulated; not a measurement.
{"formula": "Hf6RuSn2", "space_group": "P-62m", "property": "optical response and colour of a metal", "method": {"name": "r²SCAN", "program": "dft", "known_error": "In our tests on 21 metals, its reflectance near 633 nm missed the measured one by 4 percentage points in the median, but by 19 to 28 in copper, TiN and AuAl₂, and in an earlier test by 38 in VN."}, "notes": ["The spectrum is that of independent particles, without local fields or spin–orbit coupling. The free electrons' damping isn't calculated, but taken as 0.1 eV. The transitions between bands are smeared by 0.1 eV, and their lifetimes, which would smooth peaks and dips, are left out.", "A reflectance is a flat surface's at normal incidence, and the colour is that of its mirror reflection in daylight. They and ε are means over polarisations. The film is free-standing and has that mean ε, and the sunlight is AM1.5G. The sphere is far smaller than the wavelength, and a value for a range is a mean over photon energy.", "The lowest plasmon is taken as the first energy at which ε₁ rises through zero with an ε₂ under 2, or under 5 if that zero is sharp. The strongest peak of energy loss can lie far higher. Over 8 eV ε₁ often grazes zero, so the plasmon can be many eV wide, and another zero could have counted. Its energy hasn't been tested against measurement."], "values": {"unscreened_plasma_energy_of_free_electrons_eV": 3.85, "least_unscreened_plasma_energy_over_polarisations_eV": 1.97, "polarisation_of_plasmon_and_onset": "along c", "lowest_plasmon_eV": 17.28, "interband_onset_eV": null, "reflectance_percent": {"450 nm": 45, "550 nm": 50, "633 nm": 51, "650 nm": 52}, "permittivity_at_633_nm": {"ε1": 3.1, "ε2": 19}, "interband_ε2": {"0.5 eV": 45, "0.75 eV": 32, "1 eV": 28, "1.25 eV": 24, "1.5 eV": 20, "2 eV": 19, "3 eV": 15, "5 eV": 11}, "colour_CIELAB": {"L*": 76, "a*": 0, "b*": 4, "C*": 4}, "sunlight_absorbed_by_an_opaque_piece_percent": 45, "daylight_through_a_10_nm_film_percent": 25, "width_of_hyperbolic_range_eV": 0.0, "absorption_of_a_small_sphere_in_water_um2_per_um3": {"400 to 700 nm": 14, "700 to 1350 nm": 5.3}, "mean_interband_ε2_from_800_to_2500_nm": 28}, "structure": {"cell": {"a": 8.029, "c": 3.398}, "sites": [["Hf", "3f", 0.3917, 0, 0], ["Hf", "3g", 0.7486, 0, 0.5], ["Ru", "1a", 0, 0, 0], ["Sn", "2d", "1/3", "2/3", 0.5]], "relaxed_in": "r²SCAN", "starting_structure": "a calculated one from the Open Quantum Materials Database"}, "ground_state": {"method": "r²SCAN", "program": "dft", "energy_above_hull_meV_per_atom": 20, "magnetic_order": "none"}, "notes_on_the_results": {"notes": ["The free electrons' plasma energy is 3.85 eV (2.0 across c and 6.0 along c). The plasmon is given for light polarised along c, where the crystal conducts best. That polarisation's ε₁ first rises through zero at 2.48 eV, but with an ε₂ of 12 that is too damped to count as a plasmon. The lowest zero that is sharp, or has little loss, is the plasmon at 17.28 eV.", "For light polarised along c, the ε₂ of the transitions between bands is already over 1 at 0.3 eV, the lowest energy that is looked at, so no onset is given. A clear window, in which it stays under 1 just above the plasmon, is looked for only where the plasmon lies under 5 eV.", "At 633 nm, by axis, ε is 5.9 + 20i across c and −2.5 + 17i along c. Depending on the polarisation, it reflects 50% across c and 54% along c, a contrast of 5 points by the unrounded values.", "The absorption of a small sphere of it in water has no strong, clear peak between 0.5 and 5 eV, but rises to 46 μm² per μm³ by 5 eV. The sphere's plasmon needs ε₁ near −3.5 and a small ε₂.", "From 0.58 eV to 2.48 eV, ε₁ is negative for one polarisation and positive for another, and that is the widest of several such stretches. But to count as hyperbolic it has to be larger in size than ε₂ in both, and no such range is 0.05 eV wide. Within that stretch it comes nearest at 1.52 eV, where ε is 8.5 + 22i across c and −6.9 + 17i along c."]}, "run_times": {"this_property": ["r²SCAN single point with independent-particle optics (9 atoms, 468 k-points, 193 bands, k·p interpolation between the k-points): 4.3 min on 4 vCPUs (Intel Xeon)."]}}